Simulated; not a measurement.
{"formula": "PON", "space_group": "P3_2", "property": "effective masses", "method": {"name": "r²SCAN without spin–orbit coupling or phonons, as the bare bands' conductivity masses, averaged over each edge's carriers at 300 K", "program": "The DFT code and BoltzTraP2 26.3.1", "known_error": "We have no test on bands as narrow as its holes', whose masses depend strongly on the functional, and whose real carriers often hop as small polarons, while in our tests the electrons' masses of 12 semiconductors were 8% off HSE06's."}, "notes": ["A carrier's mass is the harmonic mean over directions.", "The distance to the next band is the least at one k-point, among the states within 0.1 eV of the edge.", "Coordinates of k are in the reciprocal axes of the conventional cell.", "The remaining notes are on the crystal's structure and ground state.", "The gap in r²SCAN is typically 20 to 30% too narrow, by our tests."], "structure": {"cell": {"a": 4.713, "c": 5.229}, "sites": [["P", "3a", 0.0132, 0.4722, 0], ["O", "3a", 0.4255, 0.2856, 0.4344], ["N", "3a", 0.12, 0.7333, 0.2167]], "relaxed_in": "r²SCAN", "starting_structure": "a calculated one from the Alexandria database"}, "values": {"electron_mass_mₑ": 1.7, "electron_masses_by_direction_mₑ": {"in the ab plane": 2.1, "along c": 1.2}, "electron_density_of_states_mass_mₑ": 5.9, "effective_density_of_conduction_states_at_300_K_per_cm3": 3.6e+20, "conduction_bottom_at": "near k = (0.22, −0.04, 0.17)", "distance_to_the_next_conduction_band_eV": 0.08, "hole_mass_mₑ": 3.2, "hole_masses_by_direction_mₑ": {"in the ab plane": 4.9, "along c": 1.9}, "hole_density_of_states_mass_mₑ": 8.0, "effective_density_of_valence_states_at_300_K_per_cm3": 5.6e+20, "valence_top_at": "M", "distance_to_the_next_valence_band_eV": 0.05}, "ground_state": {"method": "r²SCAN", "program": "dft", "energy_above_hull_meV_per_atom": 27, "magnetic_order": "none"}, "notes_on_the_results": {"notes": ["The remaining notes are on the crystal's structure and ground state.", "The crystal lies 27 meV per atom above another structure of this formula, one from the Materials Project in space group I2_12_12_1."]}, "run_times": {"this_property": ["r²SCAN single point with band energies, 2 runs (9 atoms, 5×5×5 k-mesh): 6 s (bands at 1 k-point) and 11 s (bands at 109 k-points) on 4 vCPUs (AMD EPYC).", "r²SCAN single point with band energies, 4 runs (9 atoms, 5×5×5 k-mesh): from 6 s (bands at 257 k-points) to 7 s (bands at 320 k-points) on 16 vCPUs (AMD EPYC), summing to 27 s.", "BoltzTraP2, band interpolation and Boltzmann transport (9 atoms, 5 bands, 613 irreducible k-points): 17 s on 4 vCPUs (AMD EPYC).", "Together these used 9.5 vCPU-minutes."]}}